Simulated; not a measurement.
{"formula": "IrSe2", "space_group": "Pnma", "property": "relaxed structure and ground state", "method": {"name": "r²SCAN", "program": "VASP 6.6.1", "in_general": "The crystal is relaxed with density functional theory in VASP, a plane-wave PAW code, using r²SCAN, a meta-GGA functional, with spin. DFT starts from a learned potential's guess (PET-MAD or PET-OMat) where that lies near the starting structure, and from the starting structure too where the guess goes far. A few collinear magnetic orders are tried wherever a moment survives, and the relaxation keeps the starting symmetry unless such an order lowers it. All this is at 0 K, for perfectly ordered crystals, without zero-point energy, spin–orbit coupling, a Hubbard U or long-range dispersion forces. VASP gives the energies, forces and stresses, and our own optimiser moves the atoms and the cell, with the stress corrected for the finite cutoff."}, "values": {"volume_Å3_per_atom": 19.81, "density_g_per_cm3": 9.79, "formation_energy_eV_per_atom": -0.42, "cohesive_energy_eV_per_atom": 4.47, "band_gap_eV": 0.23, "least_direct_gap_eV": 0.63, "magnetic_order": "none"}, "structure": {"cell": {"a": 21.139, "b": 3.761, "c": 5.979}, "sites": [["Ir", "4c", 0.0764, 0.25, 0.069], ["Ir", "4c", 0.3048, 0.25, 0.0568], ["Se", "4c", 0.1223, 0.25, 0.4499], ["Se", "4c", 0.2617, 0.25, 0.6813], ["Se", "4c", 0.3614, 0.25, 0.4262], ["Se", "4c", 0.4909, 0.25, 0.7235]], "relaxed_in": "r²SCAN", "starting_structure": "a measured one from the Crystallography Open Database", "before_relaxation": {"space_group": "Pnma", "cell": {"a": 20.94, "b": 3.74, "c": 5.93}, "sites": [["Ir", "4c", 0.076, 0.25, 0.073], ["Ir", "4c", 0.304, 0.25, 0.058], ["Se", "4c", 0.121, 0.25, 0.455], ["Se", "4c", 0.263, 0.25, 0.676], ["Se", "4c", 0.363, 0.25, 0.426], ["Se", "4c", 0.493, 0.25, 0.73]]}}, "measured": ["Measured at an unlisted temperature: a = 20.940 Å, b = 3.740 Å and c = 5.930 Å (Wyckoff, Crystal Structures, volume 1, 1963; COD 9009096). The relaxed volume is 2.4% larger. In the measured cell, the relaxed fractional coordinates put every atom within 0.06 Å of its measured place."], "notes_on_the_results": {"notes": ["Relaxed IrSe₂: space group Pnma, 24 atoms in the primitive cell, 19.81 Å³ per atom, 9.79 g/cm³", "Neighbours: Ir1 has 6 Se at 2.45 to 2.53 Å [IrSe₆ octahedron, angles 81 to 100°]. Ir2 has 6 Se (1 at 2.42, 2 at 2.46 and 3 at 2.51 Å) [IrSe₆ octahedron, angles 82 to 100°]. Se1 has 3 Ir (1 at 2.48 and 2 at 2.51 Å). Se2 has 3 Ir (1 at 2.42 and 2 at 2.46 Å) and 1 Se at 2.60 Å. Se3 has 3 Ir (2 at 2.45 and 1 at 2.51 Å) and 1 Se at 2.60 Å. Se4 has 3 Ir (1 at 2.51 and 2 at 2.53 Å). The shortest Ir–Ir distance is 3.76 Å.", "Formation energy: −0.420 eV per atom, from fcc Ir (space group Fm-3m) and trigonal Se (space group P3_121).", "Magnetism: no moments survive from a start with parallel spins.", "Band gap (r²SCAN): 0.23 eV, indirect, from a point near k = (0, 0.15, 0.05) to the zone-boundary point k = (0, 0.5, 0.5). The least direct gap is 0.63 eV, at a point near k = (0, 0, 0.14). Here k is in the reciprocal axes of the conventional cell."]}, "run_times": {"this_calculation": ["VASP, r²SCAN single point (24 atoms, 15 k-points, spin-polarised, light settings): 7.0 min on 4 vCPUs (Intel Xeon).", "VASP, r²SCAN single point, 2 runs (24 atoms): 6.1 min (48 k-points) and 10 min (96 k-points) on 16 vCPUs (Intel Xeon).", "The learned potential PET-OMat, finite-difference Hessian to precondition DFT's relaxation (24 atoms): 9 s on 4 vCPUs (Intel Xeon).", "VASP, r²SCAN relaxation (24 atoms, 24 k-points, 3 steps): 12 min on 16 vCPUs (Intel Xeon).", "VASP, r²SCAN single point with band energies (24 atoms, 48 k-points, bands at 117 k-points): 21 min on 16 vCPUs (Intel Xeon).", "Together these used 14 vCPU-hours."]}}